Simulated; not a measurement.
{"formula": "RbPuGe2Cl8", "space_group": "P-1", "property": "band gap", "method": {"name": "HSE06, without phonons or spin–orbit coupling", "program": "dft", "known_error": "We have no test on such magnets, and in our tests on four magnetic dioxides of actinides HSE06 missed the measured gap by 0.3 eV on average."}, "notes": ["The least direct gap is taken within one spin.", "Spin–orbit coupling, which is left out, splits a partly filled f shell, and may change this gap markedly.", "Coordinates of k are in the reciprocal axes of the conventional cell.", "The remaining notes are on the crystal's structure and ground state.", "A partly filled 5f shell has several states in r²SCAN, and a calculation can end in one that is up to 0.1 eV per atom above the lowest, with another gap and another ranking of the magnetic orders.", "r²SCAN puts the filled 5f levels of plutonium too high and the empty ones too low, so the real gap may be much wider than r²SCAN's, as it was by 1.5 to 2 eV in our tests of three dioxides.", "r²SCAN+rVV10 can choose the wrong magnetic order, or give one to a crystal that really has none."], "caution": "The crystal's structure or ground state is in some doubt; see the notes after the results.", "structure": {"cell": {"a": 5.978, "b": 6.698, "c": 9.2, "alpha": 82.41, "beta": 86.3, "gamma": 88.11}, "sites": [["Rb", "1a", 0, 0, 0], ["Pu", "1b", 0, 0, 0.5], ["Ge", "2i", 0.4875, 0.4827, 0.2567], ["Cl", "2i", 0.2412, 0.8337, 0.2899], ["Cl", "2i", 0.2585, 0.346, 0.4695], ["Cl", "2i", 0.2774, 0.8574, 0.7159], ["Cl", "2i", 0.2496, 0.3956, 0.0921]], "relaxed_in": "r²SCAN+rVV10", "starting_structure": "a calculated one from the Alexandria database"}, "values": {"band_gap_eV": 3.31, "gap_type": "indirect", "valence_top_at": "zone-boundary point k = (0, 0.5, 0.5)", "conduction_bottom_at": "zone-boundary point k = (0.5, 0.5, 0)", "least_direct_gap_eV": 3.36, "least_direct_gap_at": "zone-boundary point k = (0, 0.5, 0.5)", "band_gap_with_spin_orbit_eV": null}, "ground_state": {"method": "r²SCAN+rVV10", "program": "dft", "energy_above_hull_meV_per_atom": 83, "band_gap_eV": 1.07, "band_gap_with_spin_orbit_eV": 0.91, "magnetic_order": "ferromagnetic", "kind_of_order_is_decided_in_this_method": false}, "notes_on_the_results": {"notes": ["Both edges belong to the majority spin.", "HSE06 with spin–orbit coupling isn't set up here for magnets. The change that the coupling makes in r²SCAN+rVV10 would leave a gap of 3.15 eV, but what it does to this partly filled shell there needn't hold in HSE06.", "The remaining notes are on the crystal's structure and ground state.", "The ground state's moments on plutonium are the spins alone, without the orbital moments that spin–orbit coupling brings. The real moments on plutonium, and their order, may be quite different, or they may vanish.", "The magnetic order is undecided, since the lowest states are too close to rank with confidence."]}, "run_times": {"this_property": ["HSE06 single point with band energies, with its SCF unconverged (12 atoms, 18 k-points, bands at 6 k-points, spin-polarised): 50 s on 16 vCPUs (Intel Xeon).", "HSE06 single point with band energies, 2 runs (12 atoms, 18 k-points, bands at 6 k-points, spin-polarised): 9.9 to 26 min each on 16 vCPUs (Intel Xeon).", "PBEsol+U single point, 2 runs (12 atoms, 8 k-points, spin-polarised): 17 to 50 s each on 4 vCPUs (Intel Xeon).", "PBEsol+U search for the lowest filling of the orbitals (12 atoms, 8 k-points, spin-polarised, light settings): 2.5 min on 4 vCPUs (Intel Xeon).", "Together these used 10 vCPU-hours."]}}